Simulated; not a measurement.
{"formula": "BaGe(PO4)2", "space_group": "C2/m", "property": "vacancy", "of": {"defect": "O vacancy", "site": ["O", "4i", 0.2291, 0, 0.5493], "charge": 0}, "method": {"name": "r²SCAN supercell, relaxed in a fixed cell", "program": "dft", "known_error": "In 25 pure metals the vacancy's energy was 0.3 eV from the measured one on average and up to 1.1 eV off, and O's in twelve oxides 0.8 eV and up to 1.9; no alloy or metallic compound was checked, and of magnetic compounds only two oxides, whose O vacancies were 0.3 and 0.9 eV too high."}, "notes": ["It is in a supercell of 96 atoms that repeats every 10.6 Å.", "In the compound the chemical potential of O is at most its element's, and wherever it is lower, the vacancy costs less by as much.", "Only the neutral defect was calculated, though in a crystal with a gap a charged one may cost less.", "An element's sites are numbered in the order in which the structure lists them.", "The remaining notes are on the crystal's structure and ground state.", "The gap in r²SCAN is typically 20 to 30% too narrow, by our tests."], "values": {"formation_energy_with_its_atom_put_in_its_element_eV": 4.49, "the_same_with_no_atom_moved_eV": 5.03, "element_as": "O₂ molecules", "change_of_net_moment_muB": 0.0}, "structure": {"cell": {"a": 7.978, "b": 5.091, "c": 7.735, "beta": 95.07}, "sites": [["Ba", "2a", 0, 0, 0], ["Ge", "2c", 0, 0, 0.5], ["P", "4i", 0.3694, 0, 0.696], ["O", "4i", 0.2291, 0, 0.5493], ["O", "4i", 0.3174, 0, 0.8794], ["O", "8j", 0.0189, 0.253, 0.3244]], "relaxed_in": "r²SCAN", "starting_structure": "a measured one from the Crystallography Open Database"}, "ground_state": {"method": "r²SCAN", "program": "dft", "energy_above_hull_meV_per_atom": 0, "magnetic_order": "none"}, "notes_on_the_results": {"notes": ["Of the sites that DFT relaxed, the cheapest is O1.", "Relaxing moves the nearest atom, P, by 0.27 Å inwards. The only distance that shortens by 0.4 Å or more, to under 3.6 Å, is Ge–P, from 3.19 to 2.71 Å.", "The crystal's gap in r²SCAN is 5.34 eV, and the vacancy leaves 2.0 electrons in it, about 0.4 eV above the valence band, and 2.0 empty states in it, about 4.6 eV above the valence band.", "A learned potential (PET-OMat) gave DFT its first guesses, and found no other low minimum by pushing the atoms around this vacancy. From the undistorted crystal, DFT reached the same energy. Also relaxed: O2, 0.26 eV higher (its largest move is P's 0.16 Å and its highest filled level lies about 1.2 eV above the valence band); O3, 0.29 eV higher (its largest move is O's 0.60 Å, its shortest new contact is Ge–P at 2.57 Å and its highest filled level lies about 0.5 eV above the valence band)."]}, "run_times": {"this_property": ["The learned potential PET-OMat, relaxations of a supercell with a vacancy (95 atoms, 3 defect positions): 2.7 min on 16 vCPUs (AMD EPYC).", "r²SCAN relaxation in a fixed cell, 6 runs (6 k-points): from 28 s (95 atoms, 5 steps) to 44 s (95 atoms, 9 steps) on 16 vCPUs (AMD EPYC), summing to 3.5 min.", "r²SCAN single point, 14 runs (95 atoms): from 19 s (6 k-points) to 49 s (6 k-points, spin-polarised) on 16 vCPUs (AMD EPYC), summing to 7.8 min.", "r²SCAN single point, 2 runs (12 atoms): 6 s (48 k-points) and 9 s (128 k-points) on 4 vCPUs (AMD EPYC).", "Together these used 3.8 vCPU-hours.", "Its runs, timed or not, include those on the perfect crystal, but not any shared ones behind its element's energy."]}}